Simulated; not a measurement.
{"formula": "Gd2W2O9", "space_group": "Cmcm", "property": "refractive index and optical absorption", "method": {"name": "r²SCAN by independent particles, moved to HSE06's gap, without excitons, local fields, phonons or spin–orbit coupling", "program": "dft", "known_error": "We have no test on magnets, and in our tests on 54 other crystals with direct gaps over 1.2 eV, it missed the refractive index measured below the gap by 3% on average."}, "notes": ["In a magnet one shift for all transitions is crude, and those within an ion's own shell, which colour many such crystals, are missing. If p, d or f levels of W form a band edge, spin–orbit coupling mixes them, which can brighten a weak or forbidden transition, though not one that parity forbids, and can shrink the spread between polarisations. r²SCAN misplaces the f levels of Gd, so the transitions from or to them are unreliable.", "Spin–orbit coupling, which is left out, narrows the band gap by an estimated 0.12 eV, and may move the onsets by as much.", "The onsets share the error of HSE06's gap. In our tests on 25 oxides of early transition metals to which it gave 2 to 4 eV, HSE06 missed the measured gap, mostly an edge of absorption, by 0.4 eV on average, and was usually too wide.", "Coordinates of k are in the reciprocal axes of the conventional cell.", "The remaining notes are on the crystal's structure and ground state.", "The gap in r²SCAN is typically 20 to 30% too narrow, by our tests.", "With spin–orbit coupling a gap in r²SCAN is usually too narrow, so it needn't be nearer the real one than the gap without.", "r²SCAN can choose the wrong magnetic order, or give one to a crystal that really has none."], "caution": "The crystal's structure or ground state is in some doubt; see the notes after the results.", "structure": {"cell": {"a": 15.49, "b": 11.803, "c": 7.144}, "sites": [["Gd", "8e", 0.2738, 0, 0], ["Gd", "8g", 0.1426, 0.2308, 0.25], ["W", "4a", 0, 0, 0], ["W", "4c", 0, 0.4529, 0.25], ["W", "8g", 0.1227, 0.7718, 0.25], ["O", "4b", 0, 0.5, 0], ["O", "4c", 0, 0.0581, 0.25], ["O", "4c", 0, 0.302, 0.25], ["O", "4c", 0, 0.7316, 0.25], ["O", "8g", 0.1192, 0.4692, 0.25], ["O", "8g", 0.2124, 0.0795, 0.25], ["O", "8g", 0.2317, 0.8439, 0.25], ["O", "16h", 0.0861, 0.1084, 0.5604], ["O", "16h", 0.1476, 0.3173, 0.5496]], "relaxed_in": "r²SCAN", "starting_structure": "a calculated one from the Materials Project"}, "values": {"refractive_index_at_long_wavelengths": 2.26, "electronic_permittivity": 5.09, "refractive_index_at_589_nm": 2.34, "refractive_index_at_589_nm_by_polarisation": {"along a": 2.38, "along b": 2.29, "along c": 2.34}, "birefringence_at_long_wavelengths": 0.08, "birefringence_at_589_nm": 0.097, "abbe_number": 21, "onset_of_direct_absorption_at_1_per_μm_eV": 4.02, "onset_above_band_gap_eV": 0.41, "onset_of_direct_absorption_at_10_per_μm_eV": 4.42, "direct_absorption_at_589_nm_per_μm": 0, "efficiency_of_an_ideal_solar_cell_0.5_μm_thick_by_direct_absorption_percent": 0.1}, "ground_state": {"method": "r²SCAN", "program": "dft", "energy_above_hull_meV_per_atom": 58, "magnetic_order": "antiferromagnetic", "kind_of_order_is_decided_in_this_method": false}, "notes_on_the_results": {"notes": ["Every transition is moved up by 1.03 eV, which makes the least direct gap 3.64 eV, as in HSE06. The band gap in HSE06 is 3.61 eV, and without phonons nothing is absorbed between the two.", "The transition across r²SCAN's least direct gap, at the zone-boundary point k = (1, 0, 0), is forbidden or nearly so: its Kane energy 2|p|²/m is under 0.01 eV. The first transition at that point whose mean Kane energy is 1 eV or more lies 1.43 eV higher.", "Direct absorption that is under 1 per μm, but can still matter in a thick piece, begins at the least direct gap of 3.64 eV.", "Some polarisation reaches 1 per μm at 3.96 eV, and at 4.10 eV all of them do, a spread of 0.14 eV. By axis, it is first reached at 4.03 eV along a, 4.10 eV along b and 3.96 eV along c.", "Up to 11 eV, the mean ε₂, smoothed by 0.1 eV, has a peak of 8.0 at 5.8 eV.", "The remaining notes are on the crystal's structure and ground state.", "The crystal's relaxation began in space group C222_1 with 52 atoms in the primitive cell, and ended within 0.03 Å of the higher symmetry of space group Cmcm.", "Another structure of this formula, one from the Materials Project in space group P2_1/c, lies 58 meV per atom below the crystal.", "The magnetic order is undecided, since the lowest states are too close to rank with confidence.", "The ground state's band edges weren't searched for again with spin–orbit coupling, so its gap with that may be too wide."]}, "run_times": {"this_property": ["HSE06 single point with band energies (52 atoms, 12 k-points, bands at 4 k-points, spin-polarised): 4.6 min on 32 vCPUs (Intel Xeon).", "r²SCAN single point with independent-particle optics (52 atoms, 72 k-points, 36-point k-mesh for the optics, 517 bands, k·p interpolation between the k-points, spin-polarised): 8.3 min on 16 vCPUs (Intel Xeon).", "r²SCAN single point with independent-particle optics (52 atoms, 72 k-points, 1 k-point for the optics, 214 empty bands, spin-polarised): 17 min on 16 vCPUs (Intel Xeon).", "Together these used 9.3 vCPU-hours."]}}